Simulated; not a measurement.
{"material": "amorphous SiO₂/largely crystalline HfO₂ with an oxide layer of 50% Ba and 50% Bi", "family": "dipole layers between amorphous silica and largely crystalline hafnia", "design": {"dopant": "Ba", "codopant": "Bi", "share": 50}, "added_cations_1e14_per_cm2": {"Ba": 3.63, "Bi": 3.63}, "method": "Learned potentials made this structure. NEP89 quenched the two films, and PET-MAD relaxed them, and then, with every mass set to 25 u, melted the middle of the stack at 5000 K, held it at 3200 K for 4.5 ps, cooled it to 1400 K in 9 ps and then to 100 K, and relaxed it. r²SCAN at 500 eV (PAW, Γ point, dipole correction) then relaxed it for up to 12 steps, towards 0.12 eV/Å. Atoms tagged 0 stayed where the potentials put them, and those tagged 2 moved as one body. The undoped stacks' and crystalline oxides' values were calculated beforehand in the DFT code, with the same PAW files. A threshold shift is the vacuum step of a blank, which is the same stack with a layer of HfO₂, less this stack's.", "check_against_measurements": "This method missed its check: for six elements, differences between mean shifts were 0.32 V off, where 0.25 was allowed and predicting no change gives 0.44. That supports a large change's direction, and not its size. The other quantities are unchecked. No measured shift was compared for Ba. No measured shift was compared for Bi.", "limits": "There is no silicon channel, gate metal or fixed charge, and the layer was put at the interface by hand. The potentials have no explicit long-range electrostatics. PET-MAD's energies favour large dipoles more than r²SCAN's do, so it probably exaggerates differences between layers. The slab's free faces can set its gap. The melt's height is fixed by an assumed volume for each oxide, which the added thickness mostly repeats.", "note": "This is one small glass. Its step scatters from glass to glass by 0.6 to 1.2 V, depending on the layer, so only the mean of many is a prediction. A state's shares are as the DFT code divides it among the atoms, and another division would give other shares.", "zero_of_the_shifts": "The blank only adds HfO₂ to HfO₂, which should shift nothing, yet its vacuum step lies 0.26 ± 0.05 V from that of the stack with no layer, for an unknown cause. So the zero of these shifts is unsure by about that much, and those from the blank were mostly more negative than the measured ones.", "threshold_shift_of_all_cells_V": {"mean": -1.156, "standard_error": 0.077, "cells": 127, "mean_from_the_stack_with_no_layer": -0.893}, "r2SCAN": {"vacuum_step_hafnia_less_silica_eV": -0.3, "slab_gap_eV": 3.436, "highest_filled_state_shares": {"Si": 0.0, "O": 0.95, "Hf": 0.05, "Ba": 0.0, "Bi": 0.0}, "lowest_empty_state_shares": {"Si": 0.04, "O": 0.48, "Hf": 0.0, "Ba": 0.01, "Bi": 0.47}, "threshold_shift_V": -1.612, "largest_force_left_eV_per_angstrom": 0.064, "dopants": {"Ba": {"effective_coordination_number": 6.19, "oxygen_bond_angstrom": 2.759, "share_of_its_oxygens_on_Si": 0.62, "share_of_its_oxygens_on_Hf": 0.52}, "Bi": {"effective_coordination_number": 3.13, "oxygen_bond_angstrom": 2.126, "share_of_its_oxygens_on_Si": 0.83, "share_of_its_oxygens_on_Hf": 0.08}}, "Si_O_Si_bridges": 40, "oxygens_on_one_Si": 16, "O_O_bonds": 0}, "structure_from_the_learned_potentials": {"cell_angstrom": [10.5, 10.5, 30.0], "elements": "Si Si O O O O Si Si O Si Si Si O O Si O O O O O Si Si Si O Si Si O O Si Si O Si O O O O O Si Si O O O O O O O O O O O Si O Si O O O Si O O O Si O O O O O O O O Si Si O O O O O O O O Hf Hf O Hf Hf O O Hf O O Hf Hf O O O Hf O O O O O O O Hf O O Hf Hf Hf Hf O O Hf Hf O O O Hf Hf O O O O O O Hf O O Hf Hf O O O O Hf O O Hf O O O Hf O Hf O O Ba O Bi O Bi O Ba O O O Ba O Bi Ba O O Bi", "tags": "010100010111011111010101011000001110111100011011101101011010000110011010122222112222222112211212121211111112222112212221112122121212211111221111111111111111111111", "positions_angstrom": [[0.085, 1.847, 6.472], [1.039, 8.125, 9.507], [5.733, 1.923, 9.134], [1.344, 3.452, 11.554], [9.48, 2.924, 5.841], [9.494, 8.159, 6.412], [8.336, 3.964, 6.468], [4.592, 9.37, 15.777], [6.788, 7.422, 6.182], [2.883, 2.978, 11.49], [6.905, 1.465, 10.111], [2.955, 1.475, 15.944], [6.843, 3.628, 5.893], [4.215, 6.851, 12.241], [4.848, 8.136, 11.513], [2.185, 5.267, 14.339], [6.431, 8.403, 11.978], [1.36, 8.679, 10.976], [8.656, 5.58, 6.363], [4.722, 4.486, 14.896], [0.212, 9.227, 6.763], [10.254, 3.655, 11.652], [4.4, 2.756, 8.739], [9.756, 3.716, 10.134], [8.275, 7.118, 6.844], [8.807, 7.319, 9.911], [4.035, 9.438, 12.049], [4.267, 8.167, 5.4], [3.259, 9.254, 6.151], [3.869, 7.798, 8.519], [1.657, 8.867, 6.04], [5.261, 3.991, 6.154], [9.583, 7.752, 12.964], [6.98, 2.21, 11.571], [0.415, 9.418, 20.759], [4.216, 2.88, 5.529], [3.842, 9.411, 17.181], [7.463, 9.506, 11.383], [8.046, 1.727, 12.776], [3.593, 3.264, 10.052], [1.594, 2.156, 5.923], [10.28, 0.24, 6.276], [2.362, 7.375, 8.947], [4.754, 7.992, 9.881], [3.746, 0.223, 14.997], [8.092, 7.309, 8.464], [8.394, 1.52, 9.494], [6.149, 9.729, 15.681], [8.114, 0.052, 12.487], [3.715, 9.208, 7.721], [10.38, 0.558, 16.3], [8.247, 6.348, 11.092], [5.203, 6.975, 6.08], [9.519, 2.423, 12.432], [8.313, 3.641, 8.048], [9.999, 5.04, 12.478], [8.866, 6.308, 12.628], [0.012, 2.103, 8.073], [10.372, 6.986, 9.671], [4.516, 6.73, 7.519], [3.172, 1.799, 6.2], [5.078, 5.465, 5.454], [3.427, 1.845, 7.811], [2.944, 1.406, 11.868], [8.03, 5.94, 13.926], [3.462, 0.288, 5.643], [4.916, 3.97, 7.766], [3.973, 2.064, 17.022], [6.525, 10.424, 10.429], [9.313, 2.744, 8.942], [3.308, 4.092, 14.241], [0.502, 9.185, 8.381], [1.52, 0.874, 16.379], [4.324, 4.212, 22.787], [1.847, 2.457, 24.544], [4.656, 5.962, 24.598], [9.906, 2.455, 24.599], [1.847, 5.959, 24.545], [5.422, 0.682, 18.867], [9.363, 6.146, 18.872], [3.213, 9.459, 23.071], [7.096, 9.46, 24.543], [5.801, 7.708, 24.173], [0.55, 4.204, 24.174], [4.324, 0.71, 22.788], [1.796, 7.71, 22.586], [0.549, 7.705, 24.173], [2.852, 7.684, 19.024], [10.045, 0.116, 14.765], [0.552, 0.705, 24.174], [8.464, 9.458, 23.071], [2.935, 4.153, 18.99], [5.658, 9.441, 20.706], [9.576, 0.706, 22.786], [4.182, 2.42, 19.17], [7.046, 7.705, 22.586], [9.72, 6.018, 16.924], [1.847, 9.457, 24.544], [0.17, 7.806, 18.87], [7.098, 5.96, 24.546], [0.45, 5.733, 20.144], [2.919, 9.427, 20.932], [6.878, 4.211, 20.37], [5.684, 2.475, 20.635], [8.222, 2.413, 20.864], [1.51, 7.676, 20.465], [1.715, 4.216, 20.536], [3.212, 5.961, 23.072], [5.799, 0.708, 24.174], [4.655, 9.458, 24.598], [7.094, 2.457, 24.543], [4.18, 9.442, 19.229], [9.507, 9.465, 19.228], [9.907, 5.956, 24.596], [1.796, 4.208, 22.588], [5.517, 4.176, 18.783], [8.463, 2.455, 23.072], [8.463, 5.956, 23.071], [4.653, 2.462, 24.6], [8.193, 9.455, 20.886], [0.428, 2.703, 20.322], [2.924, 0.699, 19.095], [9.574, 4.204, 22.788], [8.462, 4.146, 18.842], [3.213, 2.46, 23.071], [7.046, 0.707, 22.587], [0.133, 0.667, 19.058], [5.798, 4.209, 24.175], [9.366, 2.276, 19.112], [7.044, 4.21, 22.588], [8.205, 5.986, 20.806], [1.796, 0.71, 22.586], [9.574, 7.707, 22.784], [6.789, 7.688, 20.424], [8.068, 0.696, 18.883], [2.942, 5.97, 20.947], [6.749, 0.682, 20.464], [5.699, 5.894, 20.668], [4.325, 7.71, 22.785], [9.906, 9.456, 24.598], [1.557, 0.693, 20.493], [8.108, 7.785, 18.807], [4.224, 5.925, 19.197], [3.844, 6.0, 17.168], [3.65, 3.82, 12.641], [9.578, 4.124, 15.215], [9.619, 1.938, 16.873], [4.592, 0.686, 12.895], [8.646, 8.842, 10.514], [0.36, 9.547, 12.811], [2.955, 2.44, 20.956], [1.767, 7.529, 16.591], [4.291, 7.927, 15.071], [2.722, 2.654, 14.804], [5.378, 7.675, 18.914], [6.674, 1.568, 16.601], [1.654, 8.257, 13.853], [5.354, 6.209, 15.873], [8.381, 8.267, 15.488], [7.58, 2.149, 14.212], [9.875, 9.716, 17.11], [2.13, 6.651, 12.561]]}, "structure_after_r2SCAN": {"cell_angstrom": [10.5, 10.5, 30.0], "elements": "Si Si O O O O Si Si O Si Si Si O O Si O O O O O Si Si Si O Si Si O O Si Si O Si O O O O O Si Si O O O O O O O O O O O Si O Si O O O Si O O O Si O O O O O O O O Si Si O O O O O O O O Hf Hf O Hf Hf O O Hf O O Hf Hf O O O Hf O O O O O O O Hf O O Hf Hf Hf Hf O O Hf Hf O O O Hf Hf O O O O O O Hf O O Hf Hf O O O O Hf O O Hf O O O Hf O Hf O O Ba O Bi O Bi O Ba O O O Ba O Bi Ba O O Bi", "tags": "010100010111011111010101011000001110111100011011101101011010000110011010122222112222222112211212121211111112222112212221112122121212211111221111111111111111111111", "positions_angstrom": [[0.085, 1.847, 6.472], [1.038, 8.108, 9.495], [5.733, 1.923, 9.134], [1.383, 3.345, 11.572], [9.48, 2.924, 5.841], [9.494, 8.159, 6.412], [8.336, 3.964, 6.468], [4.741, 9.146, 15.585], [6.788, 7.422, 6.182], [2.922, 2.892, 11.453], [6.913, 1.433, 10.087], [3.137, 1.276, 15.803], [6.843, 3.628, 5.893], [4.26, 6.745, 12.136], [4.884, 8.062, 11.474], [2.389, 5.152, 14.304], [6.465, 8.34, 11.919], [1.388, 8.624, 10.959], [8.656, 5.58, 6.363], [4.95, 4.301, 14.738], [0.212, 9.227, 6.763], [10.302, 3.578, 11.632], [4.4, 2.756, 8.739], [9.8, 3.7, 10.119], [8.275, 7.118, 6.844], [8.83, 7.265, 9.903], [4.07, 9.347, 12.031], [4.267, 8.167, 5.4], [3.259, 9.254, 6.151], [3.869, 7.798, 8.519], [1.657, 8.867, 6.04], [5.261, 3.991, 6.154], [9.624, 7.623, 12.957], [6.997, 2.155, 11.555], [0.653, 9.085, 20.6], [4.216, 2.88, 5.529], [4.03, 9.118, 17.005], [7.487, 9.454, 11.343], [8.083, 1.655, 12.727], [3.567, 3.268, 10.013], [1.594, 2.156, 5.923], [10.28, 0.24, 6.276], [2.362, 7.375, 8.947], [4.794, 7.975, 9.841], [3.884, 0.022, 14.852], [8.092, 7.309, 8.464], [8.399, 1.509, 9.466], [6.294, 9.527, 15.492], [8.127, -0.005, 12.446], [3.715, 9.208, 7.721], [10.571, 0.328, 16.203], [8.288, 6.265, 11.065], [5.203, 6.975, 6.08], [9.558, 2.326, 12.363], [8.313, 3.641, 8.048], [10.056, 4.954, 12.461], [8.9, 6.197, 12.607], [0.012, 2.103, 8.073], [10.389, 6.95, 9.624], [4.516, 6.73, 7.519], [3.172, 1.799, 6.2], [5.078, 5.465, 5.454], [3.427, 1.845, 7.811], [3.026, 1.316, 11.775], [8.053, 5.784, 13.883], [3.462, 0.288, 5.643], [4.916, 3.97, 7.766], [4.181, 1.789, 16.883], [6.563, 10.379, 10.375], [9.313, 2.744, 8.942], [3.492, 3.959, 14.165], [0.502, 9.185, 8.381], [1.695, 0.691, 16.211], [4.557, 3.862, 22.609], [2.08, 2.107, 24.367], [4.889, 5.612, 24.421], [10.139, 2.104, 24.421], [2.08, 5.609, 24.368], [5.643, 0.346, 18.705], [9.58, 5.826, 18.727], [3.446, 9.108, 22.894], [7.329, 9.11, 24.365], [6.034, 7.358, 23.995], [0.783, 3.854, 23.996], [4.557, 0.36, 22.61], [2.029, 7.359, 22.408], [0.782, 7.355, 23.995], [3.088, 7.352, 18.855], [10.118, -0.007, 14.68], [0.785, 0.355, 23.997], [8.697, 9.108, 22.894], [3.168, 3.818, 18.811], [5.884, 9.09, 20.522], [9.809, 0.356, 22.609], [4.402, 2.087, 19.026], [7.279, 7.355, 22.408], [9.879, 5.751, 16.764], [2.08, 9.107, 24.367], [0.391, 7.476, 18.721], [7.331, 5.61, 24.368], [0.694, 5.385, 19.94], [3.152, 9.086, 20.749], [7.103, 3.87, 20.193], [5.914, 2.137, 20.47], [8.442, 2.073, 20.699], [1.751, 7.341, 20.298], [1.952, 3.884, 20.367], [3.446, 5.611, 22.894], [6.032, 0.358, 23.996], [4.888, 9.108, 24.421], [7.327, 2.107, 24.366], [4.407, 9.102, 19.052], [9.749, 9.143, 19.093], [10.14, 5.606, 24.419], [2.029, 3.858, 22.411], [5.758, 3.822, 18.6], [8.696, 2.105, 22.895], [8.696, 5.606, 22.894], [4.886, 2.111, 24.422], [8.42, 9.108, 20.72], [0.664, 2.388, 20.147], [3.144, 0.361, 18.918], [9.807, 3.854, 22.61], [8.684, 3.82, 18.666], [3.446, 2.11, 22.894], [7.279, 0.357, 22.41], [0.35, 0.348, 18.919], [6.031, 3.859, 23.997], [9.588, 1.957, 18.975], [7.277, 3.859, 22.411], [8.438, 5.659, 20.614], [2.029, 0.36, 22.409], [9.808, 7.357, 22.607], [7.016, 7.352, 20.24], [8.295, 0.352, 18.726], [3.178, 5.629, 20.764], [6.974, 0.335, 20.3], [5.927, 5.556, 20.474], [4.558, 7.36, 22.607], [10.139, 9.105, 24.42], [1.794, 0.364, 20.326], [8.337, 7.478, 18.619], [4.45, 5.584, 19.011], [4.046, 5.703, 16.994], [3.744, 3.728, 12.554], [9.636, 3.872, 15.144], [9.803, 1.68, 16.794], [4.675, 0.606, 12.802], [8.689, 8.785, 10.512], [0.396, 9.421, 12.805], [3.184, 2.102, 20.778], [1.949, 7.239, 16.467], [4.438, 7.71, 14.864], [2.933, 2.49, 14.692], [5.622, 7.335, 18.703], [6.866, 1.317, 16.52], [1.714, 8.13, 13.825], [5.542, 6.037, 15.702], [8.538, 7.985, 15.541], [7.662, 2.077, 14.174], [10.166, 9.431, 16.963], [2.204, 6.524, 12.54]]}, "run_times": ["melt and quench of 2 cells with the learned potential PET-MAD, 64 runs (162 atoms): 2,281 to 5,493 s each on 4 vCPUs (AMD EPYC, Intel Xeon).", "r²SCAN relaxation, 128 runs (162 atoms): 98 to 1,058 s each on 16 vCPUs (AMD EPYC, Intel Xeon).", "HSE06 single point, 4 runs (162 atoms): 398 to 1,083 s each on 16 vCPUs (AMD EPYC, Intel Xeon)."]}